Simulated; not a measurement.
{"formula": "YZr2Rh", "space_group": "Immm", "property": "Bader charges", "method": {"name": "r²SCAN, with Bader's analysis of the density", "program": "our DFT code", "known_error": "In our tests on over 100 crystals, our DFT code's and VASP's mean charges of an element differed by 0.01 e in the median, and by about 0.3 e at most, in perchlorates, where our DFT code's match a calculation with all the electrons."}, "notes": ["A Bader charge is not an oxidation state: in a salt it's usually smaller, and in an alloy it also counts how the atoms share the space.", "Our own script averages the atoms' charges, and gives any maximum of the density on a bond between two like atoms of a non-metal or metalloid to those atoms.", "Electrons between the atoms, as in an electride, count as an atom's unless the density has a maximum there."], "values": {"mean_charges_e": {"Y": 1.43, "Zr": 0.42, "Rh": -2.28}, "mean_basin_volumes_Å3": {"Y": 16.6, "Zr": 21.5, "Rh": 29.0}}, "structure": {"cell": {"a": 3.405, "b": 5.041, "c": 10.32}, "sites": [["Y", "2a", 0, 0, 0], ["Zr", "4j", 0.5, 0, 0.2888], ["Rh", "2c", 0.5, 0.5, 0]], "relaxed_in": "r²SCAN", "starting_structure": "a calculated one from the Alexandria database"}, "ground_state": {"method": "r²SCAN", "program": "our DFT code", "energy_above_hull_meV_per_atom": 106, "magnetic_order": "none"}, "run_times": {"this_property": ["Our DFT code, r²SCAN single point with Bader charges (4 atoms, 2,560 k-points): 31 s on 4 vCPUs (AMD EPYC)."]}}